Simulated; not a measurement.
{"series": "Capture at the levels of Be_Al–Sc_Al in wurtzite AlN", "what_changes": "the charge", "about": "These values are gathered from the members' own records, and the series may have further members that aren't given here. A pair of members is compared in the methods that have both. The methods disagree on it if two put it in opposite orders, each by more than any stated margin, and it's otherwise too close to tell if one is within that margin. Signs are counted likewise. A percentage is null where the mean size is within the margin. Agreement between methods doesn't show that they're right.", "quantities": [{"quantity": "the level above the valence band, in eV", "methods_and_checks": ["DFT, in supercells of 120 to 224 sites, with the screened hybrid HSE06, r²SCAN with 1/ε∞ of exact exchange (DD-r²SCAN), the middle-range hybrid HISS and plain r²SCAN. Each has its own band edges and its own curves, along the line between the two charges' minima. A small v is a vacancy. HSE06's levels passed their lab check, missing 55 measured ones, mostly in Si, Ge and GaN, by 0.13 eV on average (10% of the gap), while HISS's and r²SCAN's failed it. HSE06's differences within a host missed by 0.14 eV, nearly their own mean size, its only three in oxides were about 0.4 eV too shallow, and no gate oxide or silicon nitride was checked."], "members": [{"member": "(+1/0)", "note": "It's outside the gap in r²SCAN.", "HSE06": 0.05, "DD-r²SCAN": 0.55, "HISS": 0.43, "r²SCAN": -0.31}, {"member": "(0/-1)", "note": "Its own record has further notes.", "HSE06": 1.03, "DD-r²SCAN": 1.61, "HISS": 1.55, "r²SCAN": 0.53}], "agreement": {"margin": 0.03, "all methods": {"on_each_pair's_order": {"disagree": 0}}, "DD-r²SCAN against HSE06": {"on_each_member's_sign": {"agree": 2, "disagree": 0}, "on_each_pair's_order": {"disagree": 0}, "mean_difference": 0.54, "mean_absolute_difference_as_percent_of_the_mean_size": 100.0, "mean_absolute_difference_in_changes_between_members_as_percent_of_their_mean_size": 8.2}, "HISS against HSE06": {"on_each_member's_sign": {"agree": 2, "disagree": 0}, "on_each_pair's_order": {"disagree": 0}, "mean_difference": 0.45, "mean_absolute_difference_as_percent_of_the_mean_size": 83.3, "mean_absolute_difference_in_changes_between_members_as_percent_of_their_mean_size": 14.3}, "r²SCAN against HSE06": {"on_each_pair's_order": {"disagree": 0}, "mean_difference": -0.43, "mean_absolute_difference_as_percent_of_the_mean_size": 79.6, "mean_absolute_difference_in_changes_between_members_as_percent_of_their_mean_size": 14.3}}}, {"quantity": "the mean of the two charges' relaxation energies, in eV", "methods_and_checks": ["DFT, in supercells of 120 to 224 sites, with the screened hybrid HSE06, r²SCAN with 1/ε∞ of exact exchange (DD-r²SCAN), the middle-range hybrid HISS and plain r²SCAN. Each has its own band edges and its own curves, along the line between the two charges' minima. A small v is a vacancy. These missed their lab check: 20 in HSE06, mostly in GaN, were too large by 0.17 eV on average (53% of their mean), as an offset and not a factor, though changes within a host were good to 28%."], "members": [{"member": "(+1/0)", "note": "HSE06's, DD-r²SCAN's and r²SCAN's rest on an extended curve.", "HSE06": 0.7, "DD-r²SCAN": 0.83, "HISS": 0.89}, {"member": "(0/-1)", "note": "Its own record has further notes. r²SCAN's rests on an extended curve.", "HSE06": 1.08, "DD-r²SCAN": 1.22, "HISS": 1.31}]}, {"quantity": "the classical barrier to capturing a hole, in eV, where the level is in the gap and the curves give one under 2.5", "methods_and_checks": ["DFT, in supercells of 120 to 224 sites, with the screened hybrid HSE06, r²SCAN with 1/ε∞ of exact exchange (DD-r²SCAN), the middle-range hybrid HISS and plain r²SCAN. Each has its own band edges and its own curves, along the line between the two charges' minima. A small v is a vacancy. These missed their lab check: half of 16 in HSE06 were 0.12 to 2.3 eV where the measured activation energy is under 0.09, so a high one doesn't show that the real capture is slow."], "members": [{"member": "(+1/0)", "note": "DD-r²SCAN's rests on an extended curve.", "DD-r²SCAN": 0.02, "HISS": 0.06}, {"member": "(0/-1)", "note": "Its own record has further notes. HSE06's, DD-r²SCAN's, HISS's and r²SCAN's rest on an extended curve.", "HSE06": 0.0, "DD-r²SCAN": 0.03, "HISS": 0.0, "r²SCAN": 0.04}]}]}